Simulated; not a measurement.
{"formula": "V4Rh3Ir2", "space_group": "C2/m", "property": "relaxed structure and formation energy", "method": {"name": "r²SCAN", "program": "dft", "known_error": "On magnetic metals in our tests, it missed measured formation enthalpies by 0.08 eV per atom and volumes by 2% on average. Its competing phases and elements may have used any of our builds. Put on one zero, their energies agreed within 0.13 meV per atom in nine of ten, but about one magnetic run in fifty ended in another state."}, "notes": ["A learned potential took the relaxation's first steps, and DFT finished it. No distortion of lower symmetry was looked for, except any that an order of spins or orbitals brings, so the crystal may be unstable against one.", "The values with spin–orbit coupling rest on a further run, with no atom moved and the spins started along c. All the others leave it out.", "The hull is built from a list of measured and predicted phases of these elements, in the same method. Most of those were relaxed by a learned potential and then loosely by DFT, which in a few left the potential's cell as it was.", "In our tests the cohesive energies of 22 transition metals missed by 0.4 eV per atom on average, and a compound carries its elements' errors in proportion.", "The states at the Fermi level are averaged over about 0.1 eV.", "A label such as V1 counts that element's sites, in the structure's order.", "The formation energy is relative to bcc V, fcc Rh and fcc Ir.", "Our list of phases has no other structure of this formula, so none was compared.", "r²SCAN can give a metal moments that are too large, or that the real one lacks, and can choose the wrong order."], "values": {"formation_energy_eV_per_atom": -0.445, "energy_above_hull_meV_per_atom": 71, "cohesive_energy_eV_per_atom": 5.92, "band_gap_eV": 0.0, "states_at_fermi_level_per_eV_per_atom": 0.78, "unenhanced_sommerfeld_coefficient_mJ_per_K2_per_mol_of_atoms": 1.84, "density_g_per_cm3": 12.14, "volume_Å3_per_atom": 13.63, "magnetic_order": "antiferromagnetic", "kind_of_order_is_decided_in_this_method": true, "net_moment_μB_per_formula_unit": 0.0, "formation_energy_with_spin_orbit_eV_per_atom": -0.446, "band_gap_with_spin_orbit_eV": 0.0, "states_at_fermi_level_with_spin_orbit_per_eV_per_atom": 0.79, "dimensions_of_bonding": 3, "is_polar": false, "nearest_neighbours_Å": {"V–Rh": 2.59, "V–Ir": 2.62}, "neighbours": {"V1": "6 Rh at 2.59 to 2.71 Å, 3 Ir (2 at 2.62 and 1 at 2.73 Å) and 3 V (1 at 2.70 and 2 at 2.76 Å) [cuboctahedron]", "V2": "4 Rh (2 at 2.63, 1 at 2.66 and 1 at 2.69 Å), 4 Ir (1 at 2.63, 2 at 2.66 and 1 at 2.67 Å) and 4 V (2 at 2.72 and 2 at 2.76 Å) [cuboctahedron]", "Rh1": "8 V (4 at 2.63, 2 at 2.66 and 2 at 2.69 Å) and 4 Ir at 2.73 Å [cuboctahedron]", "Rh2": "6 V at 2.59 to 2.71 Å, 3 Rh (1 at 2.66 and 2 at 2.69 Å) and 3 Ir (2 at 2.71 and 1 at 2.72 Å) [cuboctahedron]", "Ir": "7 V at 2.62 to 2.73 Å and 5 Rh (2 at 2.71, 1 at 2.72 and 2 at 2.73 Å) [cuboctahedron]"}, "shortest_distances_of_other_pairs_Å": {"Ir–Ir": 3.83}, "lowest_mixture_of_other_formulas": [{"formula": "VRh3", "space_group": "P6_3/mmc", "share_of_atoms": 0.444, "formation_energy_eV_per_atom": -0.424, "structure_is_from": "the Materials Project"}, {"formula": "VIr", "space_group": "Cmmm", "share_of_atoms": 0.333, "formation_energy_eV_per_atom": -0.605, "structure_is_from": "the Materials Project"}, {"formula": "V3Ir", "space_group": "Pm-3n", "share_of_atoms": 0.222, "formation_energy_eV_per_atom": -0.563, "structure_is_from": "the Materials Project"}], "energy_above_that_mixture_meV_per_atom": 71}, "structure": {"cell": {"a": 8.3, "b": 3.829, "c": 8.01, "beta": 105.5}, "sites": [["V", "4i", 0.0105, 0, 0.3345], ["V", "4i", 0.3359, 0, 0.1087], ["Rh", "2a", 0, 0, 0], ["Rh", "4i", 0.3345, 0, 0.4407], ["Ir", "4i", 0.3307, 0, 0.7789]], "relaxed_in": "r²SCAN", "before_relaxation": {"source": "a calculated one from the Alexandria database", "space_group": "C2/m", "cell": {"a": 8.399, "b": 3.825, "c": 8.091, "beta": 105.95}, "sites": [["V", "4i", 0.0087, 0, 0.3327], ["V", "4i", 0.3325, 0, 0.1056], ["Rh", "2a", 0, 0, 0], ["Rh", "4i", 0.3362, 0, 0.4409], ["Ir", "4i", 0.332, 0, 0.7789]]}}, "notes_on_the_results": {"notes": ["The VRh₃ in the mixture lies 9 meV per atom below a measured form, which is in space group Pm-3m (COD 1523066)."]}, "run_times": {"relaxation_and_ground_state": ["The learned potential PET-OMat, first guess at the structure, which DFT may not use (9 atoms): 11 s on 4 vCPUs (AMD EPYC).", "r²SCAN single point, 2 runs (9 atoms): 9 s (288 k-points, light settings) and 17 s (72 k-points, spin-polarised) on 4 vCPUs.", "r²SCAN single point, 36 runs (spin-polarised): from 7 s (9 atoms, 288 k-points, light settings) to 87 s (18 atoms, 378 k-points) on 16 vCPUs, summing to 15 min.", "r²SCAN relaxation, 10 runs (spin-polarised): from 29 s (9 atoms, 300 k-points, 9 steps) to 72 s (18 atoms, 392 k-points, 6 steps) on 16 vCPUs, summing to 7.2 min.", "r²SCAN single point with band energies (18 atoms, 392 k-points, bands at 282 k-points, spin-polarised): 76 s on 16 vCPUs (AMD EPYC).", "r²SCAN single point with density of states (18 atoms, 96 k-points, 768-point k-mesh for the density of states, spin-polarised): 32 s on 16 vCPUs (AMD EPYC).", "r²SCAN+SOC single point with density of states (18 atoms, 96 k-points, 768-point k-mesh for the density of states): 2.7 min on 16 vCPUs (AMD EPYC).", "Together these used 7.2 vCPU-hours."]}}